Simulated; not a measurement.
{"material": "amorphous TiZrO₄ on Si", "family": "amorphous insulators on silicon, germanium and other cubic channels", "design": {"channel": "Si", "host": "Ti", "guest": "Zr", "share": 0.5, "nitrogen": 0}, "what": "one periodic stack of amorphous TiZrO₄ and Si(001), with two interfaces", "formula": "Ti19Zr19O92Si88", "method": "A stack is periodic, with two abrupt interfaces on Si(001), and has no native oxide, interlayer, hydrogen or fixed charge. The insulator has just enough extra anions to take the electrons of the faces' cut bonds. The insulator was melted and quenched between the faces by the learned potential PET-MAD, with every mass set to 25 u, under restraints that keep the channel whole, its back bonds free of anions, the anions apart and the film unpolarised. Then r²SCAN relaxed it for up to about eight steps at one k-point, with the channel's inner planes held, and lined up the two sides by the potentials at their atoms. The insulator's edges are medians over 6 cells of the glass alone, which PET-MAD quenched and r²SCAN relaxed. They are from PBE0 with 1/ε∞ of exact exchange, in one snapshot of PET-MAD's zero-point and 300 K vibrations. The channel's edges are HSE06's at r²SCAN's lattice, with the valence edge raised as spin–orbit coupling raises r²SCAN's. The code is our DFT code, but for the channel's lattice and spin–orbit shift and the glass's ε∞, which are VASP's.", "check_against_measurements": {"summary": "This method failed its check, against internal photoemission from one group on 12 channels and photoemission from seven groups on silicon. Between channels, a change in the insulator's conduction edge over the channel's valence edge was 0.68 eV off (root mean square), where 0.5 was allowed and predicting no change gives 0.70. A change of insulator was 0.69 eV off for electrons, against 0.64, and 0.87 for holes, against 0.92. Without silica, both were about twice as far off as predicting no change. Against internal photoemission, the conduction edges of insulators other than silica lay 0.5 eV too low on silicon, on average, and 0.5 eV too high on germanium. Barriers for holes were 0.7 eV too high on average, and Al₂O₃'s and HfO₂'s on silicon 0.9 to 2.3 eV too high. Nine of the alloy channels weren't compared, SiGe among them. The channel's gap, which the barrier for electrons subtracts, is unchecked, as are the density, the permittivity and the bonds.", "properties": {}}, "caveats": ["The potential feels no long-range field, and it sets where the ions near the interface end up, and so the interface's dipole. Melting eight pairs again in r²SCAN moved their mean barriers by up to 0.7 eV, and the standard errors leave that out.", "A stack has a gap if r²SCAN gives it over 0.3 eV at its one k-point. The others are averaged in, and the mean is unsound if they are the majority.", "By our own rule, a cell is partly crystallised if its cations' strongest Bragg peak is over half a perfect crystal's. Glassy ones have 0.15 to 0.4 of it, and some lie between.", "The hybrid's gaps of these glasses can miss those of real films by about 2 eV either way. Silica's is 9.9 eV against a measured 8.9 (Afanas'ev and Stesmans, 2000)."], "against_photoemission": "This very pair wasn't compared. In the check's TiO₂ on Si, the barrier for holes is 1.13 eV above one group's measured value. In the check's ZrO₂ on Si, the insulator's conduction edge over the channel's valence edge is 0.57 eV below the median of 3 series of measurements (whose values span 1.0 eV), and the barrier for holes is 0.30 eV above the median of 3 series of measurements (whose values span 0.6 eV). This design may miss by another amount.", "this_stack": {"electron_barrier_ev": 0.566, "hole_barrier_ev": 3.353, "r2scan_gap_at_one_k_point_ev": 0.483}, "mean_of_all_stacks": {"electron_barrier_ev": 0.353, "hole_barrier_ev": 3.566, "percent_with_a_gap": 70.0}, "partly_crystallised": false, "strongest_bragg_peak_of_the_cations": 0.272, "mean_atom_of_the_channel_faces": {"bonds_to_insulator_anions": 2.0, "bonds_to_insulator_cations": 0.0, "bonds_along_the_face": 0.0, "share_with_under_four_bonds": 0.0}, "largest_force_left_ev_angstrom": 0.586, "quench_ps": 13.8, "structure_from_learned_potential": {"lattice_angstrom": [[10.88, 0.0, 0.0], [0.0, 10.88, 0.0], [0.0, 0.0, 29.822]], "sites_fractional": [["Si", 0.0263, 0.0139, 0.462], ["Si", 0.2207, 0.2369, 0.4567], ["Si", 0.9717, 0.4701, 0.4564], ["Si", 0.2689, 0.7593, 0.4571], ["Si", 0.4713, 0.9725, 0.4598], ["Si", 0.7575, 0.2727, 0.4552], ["Si", 0.5232, 0.5171, 0.4561], ["Si", 0.7381, 0.7205, 0.4599], ["Si", 0.1166, 0.3719, 0.4092], ["Si", 0.3737, 0.1263, 0.4147], ["Si", 0.1248, 0.8706, 0.4131], ["Si", 0.3777, 0.6231, 0.4109], ["Si", 0.6219, 0.3757, 0.4081], ["Si", 0.8724, 0.1191, 0.4163], ["Si", 0.6251, 0.8706, 0.416], ["Si", 0.8771, 0.6224, 0.4111], ["Si", 0.9939, 0.243, 0.3655], ["Si", 0.2495, 0.9998, 0.3669], ["Si", 0.0009, 0.7493, 0.3661], ["Si", 0.2481, 0.4991, 0.3661], ["Si", 0.4969, 0.2461, 0.3658], ["Si", 0.7477, 0.9976, 0.3684], ["Si", 0.5018, 0.7503, 0.3658], ["Si", 0.7499, 0.5016, 0.3642], ["Si", 0.125, 0.125, 0.3192], ["Si", 0.375, 0.375, 0.3192], ["Si", 0.125, 0.625, 0.3192], ["Si", 0.375, 0.875, 0.3192], ["Si", 0.625, 0.125, 0.3192], ["Si", 0.875, 0.375, 0.3192], ["Si", 0.625, 0.625, 0.3192], ["Si", 0.875, 0.875, 0.3192], ["Si", 0.0, 0.0, 0.2736], ["Si", 0.25, 0.25, 0.2736], ["Si", 0.0, 0.5, 0.2736], ["Si", 0.25, 0.75, 0.2736], ["Si", 0.5, 0.0, 0.2736], ["Si", 0.75, 0.25, 0.2736], ["Si", 0.5, 0.5, 0.2736], ["Si", 0.75, 0.75, 0.2736], ["Si", 0.125, 0.375, 0.228], ["Si", 0.375, 0.125, 0.228], ["Si", 0.125, 0.875, 0.228], ["Si", 0.375, 0.625, 0.228], ["Si", 0.625, 0.375, 0.228], ["Si", 0.875, 0.125, 0.228], ["Si", 0.625, 0.875, 0.228], ["Si", 0.875, 0.625, 0.228], ["Si", 0.0, 0.25, 0.1824], ["Si", 0.25, 0.0, 0.1824], ["Si", 0.0, 0.75, 0.1824], ["Si", 0.25, 0.5, 0.1824], ["Si", 0.5, 0.25, 0.1824], ["Si", 0.75, 0.0, 0.1824], ["Si", 0.5, 0.75, 0.1824], ["Si", 0.75, 0.5, 0.1824], ["Si", 0.125, 0.125, 0.1368], ["Si", 0.375, 0.375, 0.1368], ["Si", 0.125, 0.625, 0.1368], ["Si", 0.375, 0.875, 0.1368], ["Si", 0.625, 0.125, 0.1368], ["Si", 0.875, 0.375, 0.1368], ["Si", 0.625, 0.625, 0.1368], ["Si", 0.875, 0.875, 0.1368], ["Si", 0.9959, 0.0079, 0.0922], ["Si", 0.2446, 0.2534, 0.0891], ["Si", 1.0, 0.5041, 0.0892], ["Si", 0.2443, 0.7523, 0.0919], ["Si", 0.4982, 0.004, 0.0899], ["Si", 0.7468, 0.2526, 0.0924], ["Si", 0.4943, 0.5087, 0.0919], ["Si", 0.7467, 0.751, 0.0895], ["Si", 0.1206, 0.3805, 0.0408], ["Si", 0.374, 0.1317, 0.0436], ["Si", 0.1199, 0.8821, 0.0486], ["Si", 0.363, 0.6274, 0.045], ["Si", 0.6269, 0.387, 0.0501], ["Si", 0.872, 0.1328, 0.0459], ["Si", 0.6209, 0.8779, 0.0432], ["Si", 0.8752, 0.63, 0.0427], ["Si", 0.9631, 0.2825, 0.9981], ["Si", 0.2569, 0.9875, 0.0021], ["Si", 0.9828, 0.7808, 0.0004], ["Si", 0.2709, 0.4819, 0.9947], ["Si", 0.4896, 0.2836, 0.0048], ["Si", 0.7728, 0.9855, 0.0011], ["Si", 0.4606, 0.7778, 0.0025], ["Si", 0.7579, 0.4905, 0.9993], ["O", 0.4709, 0.9472, 0.8347], ["O", 0.5701, 0.2478, 0.9614], ["Ti", 0.7146, 0.1957, 0.8311], ["O", 0.9922, 0.9188, 0.7796], ["Ti", 0.4588, 0.5856, 0.5563], ["Ti", 0.2778, 0.4274, 0.8896], ["O", 0.7304, 0.0508, 0.9553], ["O", 0.1913, 0.0246, 0.9548], ["O", 0.9432, 0.5895, 0.5801], ["O", 0.9175, 0.1235, 0.6347], ["Zr", 0.7439, 0.7028, 0.7073], ["Zr", 0.7888, 0.8688, 0.859], ["O", 0.4353, 0.2326, 0.5576], ["Ti", 0.6484, 0.2762, 0.7408], ["Zr", 0.1384, 0.1566, 0.913], ["O", 0.6513, 0.633, 0.7638], ["Zr", 0.1084, 0.1515, 0.6507], ["O", 0.8744, 0.8802, 0.9879], ["O", 0.3671, 0.3281, 0.8398], ["Ti", 0.0881, 0.8114, 0.8982], ["O", 0.2689, 0.1798, 0.7705], ["O", 0.0377, 0.5247, 0.4998], ["Zr", 0.2624, 0.314, 0.5705], ["O", 0.6579, 0.128, 0.7709], ["O", 0.0975, 0.6971, 0.8538], ["O", 0.5348, 0.9038, 0.5978], ["O", 0.3326, 0.912, 0.661], ["O", 0.8879, 0.8445, 0.6949], ["O", 0.9659, 0.912, 0.8853], ["Ti", 0.4259, 0.8522, 0.557], ["Ti", 0.0025, 0.7954, 0.7436], ["O", 0.4238, 0.7677, 0.7711], ["O", 0.819, 0.8488, 0.6044], ["O", 0.126, 0.0601, 0.7073], ["O", 0.6589, 0.351, 0.7965], ["O", 0.3587, 0.8831, 0.988], ["O", 0.7222, 0.8778, 0.798], ["Zr", 0.1272, 0.0683, 0.7739], ["Ti", 0.0989, 0.543, 0.8173], ["O", 0.8104, 0.3635, 0.731], ["O", 0.8797, 0.6787, 0.7555], ["O", 0.1329, 0.3993, 0.7778], ["Ti", 0.568, 0.1586, 0.5389], ["O", 0.2442, 0.2993, 0.5048], ["Zr", 0.2841, 0.7462, 0.8253], ["O", 0.861, 0.2583, 0.8495], ["O", 0.1384, 0.7935, 0.7005], ["O", 0.4867, 0.0386, 0.9242], ["O", 0.0558, 0.7465, 0.9542], ["O", 0.7849, 0.7399, 0.5115], ["O", 0.2728, 0.261, 0.6452], ["O", 0.2395, 0.5152, 0.9425], ["O", 0.4834, 0.4046, 0.6274], ["O", 0.5144, 0.0078, 0.5118], ["O", 0.441, 0.9832, 0.7282], ["Zr", 0.6601, 0.4661, 0.6388], ["Zr", 0.4507, 0.8754, 0.8957], ["Ti", 0.1159, 0.978, 0.5644], ["O", 0.1038, 0.405, 0.8654], ["O", 0.1279, 0.1226, 0.4666], ["O", 0.4643, 0.4843, 0.7893], ["Zr", 0.4699, 0.6037, 0.7373], ["O", 0.6405, 0.805, 0.8936], ["Ti", 0.8755, 0.9497, 0.6462], ["O", 0.8589, 0.3851, 0.9845], ["O", 0.7228, 0.0312, 0.66], ["O", 0.6649, 0.2253, 0.4948], ["O", 0.6832, 0.1694, 0.5838], ["O", 0.7131, 0.0565, 0.8658], ["Ti", 0.9746, 0.3655, 0.7344], ["O", 0.6397, 0.609, 0.462], ["O", 0.9366, 0.4622, 0.8043], ["Zr", 0.2109, 0.7904, 0.6302], ["O", 0.2336, 0.9021, 0.7791], ["O", 0.3051, 0.4908, 0.7224], ["O", 0.8216, 0.367, 0.624], ["O", 0.8636, 0.3711, 0.4724], ["Ti", 0.0112, 0.2944, 0.8276], ["O", 0.098, 0.4062, 0.5909], ["Zr", 0.5574, 0.9252, 0.7779], ["O", 0.1508, 0.6098, 0.6426], ["Zr", 0.7826, 0.5724, 0.8069], ["O", 0.2529, 0.8626, 0.8819], ["O", 0.6864, 0.5505, 0.9569], ["O", 0.3626, 0.8727, 0.4739], ["O", 0.2261, 0.6895, 0.5016], ["O", 0.6526, 0.2864, 0.6745], ["O", 0.6018, 0.2592, 0.8713], ["Ti", 0.5233, 0.4042, 0.8425], ["O", 0.0234, 0.5194, 0.7048], ["O", 0.4843, 0.7298, 0.9516], ["O", 0.2634, 0.5489, 0.8338], ["O", 0.9921, 0.217, 0.7703], ["O", 0.616, 0.8351, 0.7066], ["O", 0.4739, 0.3013, 0.728], ["Zr", 0.1317, 0.5963, 0.5505], ["O", 0.3862, 0.3863, 0.9927], ["Ti", 0.6164, 0.132, 0.9203], ["Zr", 0.5805, 0.6189, 0.9072], ["O", 0.0101, 0.2238, 0.9512], ["O", 0.1075, 0.7733, 0.5743], ["O", 0.0675, 0.9531, 0.626], ["O", 0.0128, 0.9695, 0.5143], ["O", 0.8389, 0.693, 0.8496], ["O", 0.1359, 0.6599, 0.7692], ["O", 0.4319, 0.7081, 0.8631], ["O", 0.2654, 0.2774, 0.9176], ["O", 0.6514, 0.528, 0.8542], ["Zr", 0.3178, 0.3522, 0.7737], ["O", 0.1452, 0.1438, 0.58], ["O", 0.2997, 0.5018, 0.5637], ["O", 0.4813, 0.4831, 0.507], ["O", 0.4984, 0.7228, 0.5263], ["O", 0.34, 0.7018, 0.6979], ["O", 0.0984, 0.1504, 0.8457], ["Zr", 0.9808, 0.4736, 0.6355], ["O", 0.363, 0.721, 0.5928], ["O", 0.4858, 0.1311, 0.6491], ["O", 0.8025, 0.6051, 0.6502], ["O", 0.5923, 0.5735, 0.6875], ["O", 0.0247, 0.3042, 0.6788], ["O", 0.4541, 0.4765, 0.8957], ["Ti", 0.4365, 0.2795, 0.6643], ["Zr", 0.7919, 0.6863, 0.5754], ["Ti", 0.182, 0.6024, 0.7056], ["O", 0.6296, 0.5771, 0.5831], ["Ti", 0.313, 0.8635, 0.7237], ["O", 0.2768, 0.9386, 0.5642], ["Zr", 0.5263, 0.9601, 0.6618], ["Ti", 0.7603, 0.1944, 0.6347]]}, "structure_after_r2scan": {"lattice_angstrom": [[10.88, 0.0, 0.0], [0.0, 10.88, 0.0], [0.0, 0.0, 29.822]], "sites_fractional": [["Si", 0.0324, 0.0137, 0.4597], ["Si", 0.2272, 0.2347, 0.4543], ["Si", 0.9778, 0.4689, 0.4545], ["Si", 0.2753, 0.7591, 0.4556], ["Si", 0.4765, 0.9717, 0.4576], ["Si", 0.7642, 0.2733, 0.4539], ["Si", 0.5281, 0.5154, 0.4534], ["Si", 0.7415, 0.719, 0.4573], ["Si", 0.121, 0.3704, 0.4083], ["Si", 0.3786, 0.1253, 0.4136], ["Si", 0.1288, 0.8692, 0.4125], ["Si", 0.3809, 0.6216, 0.4101], ["Si", 0.6267, 0.373, 0.407], ["Si", 0.8762, 0.1178, 0.4161], ["Si", 0.6289, 0.8701, 0.4151], ["Si", 0.8821, 0.6217, 0.4103], ["Si", 0.9953, 0.2432, 0.365], ["Si", 0.2512, 0.0, 0.3662], ["Si", 0.0026, 0.75, 0.3652], ["Si", 0.2493, 0.4996, 0.3653], ["Si", 0.4989, 0.2468, 0.3648], ["Si", 0.7496, 0.9988, 0.3676], ["Si", 0.5033, 0.7505, 0.3652], ["Si", 0.7518, 0.5027, 0.3637], ["Si", 0.125, 0.125, 0.3192], ["Si", 0.375, 0.375, 0.3192], ["Si", 0.125, 0.625, 0.3192], ["Si", 0.375, 0.875, 0.3192], ["Si", 0.625, 0.125, 0.3192], ["Si", 0.875, 0.375, 0.3192], ["Si", 0.625, 0.625, 0.3192], ["Si", 0.875, 0.875, 0.3192], ["Si", 0.0, 0.0, 0.2736], ["Si", 0.25, 0.25, 0.2736], ["Si", 0.0, 0.5, 0.2736], ["Si", 0.25, 0.75, 0.2736], ["Si", 0.5, 0.0, 0.2736], ["Si", 0.75, 0.25, 0.2736], ["Si", 0.5, 0.5, 0.2736], ["Si", 0.75, 0.75, 0.2736], ["Si", 0.125, 0.375, 0.228], ["Si", 0.375, 0.125, 0.228], ["Si", 0.125, 0.875, 0.228], ["Si", 0.375, 0.625, 0.228], ["Si", 0.625, 0.375, 0.228], ["Si", 0.875, 0.125, 0.228], ["Si", 0.625, 0.875, 0.228], ["Si", 0.875, 0.625, 0.228], ["Si", 0.0, 0.25, 0.1824], ["Si", 0.25, 0.0, 0.1824], ["Si", 0.0, 0.75, 0.1824], ["Si", 0.25, 0.5, 0.1824], ["Si", 0.5, 0.25, 0.1824], ["Si", 0.75, 0.0, 0.1824], ["Si", 0.5, 0.75, 0.1824], ["Si", 0.75, 0.5, 0.1824], ["Si", 0.125, 0.125, 0.1368], ["Si", 0.375, 0.375, 0.1368], ["Si", 0.125, 0.625, 0.1368], ["Si", 0.375, 0.875, 0.1368], ["Si", 0.625, 0.125, 0.1368], ["Si", 0.875, 0.375, 0.1368], ["Si", 0.625, 0.625, 0.1368], ["Si", 0.875, 0.875, 0.1368], ["Si", 0.9966, 0.0068, 0.0909], ["Si", 0.245, 0.2533, 0.0892], ["Si", 0.001, 0.503, 0.089], ["Si", 0.2433, 0.7524, 0.092], ["Si", 0.4984, 0.0042, 0.0908], ["Si", 0.7485, 0.2507, 0.0917], ["Si", 0.4959, 0.5068, 0.0917], ["Si", 0.7486, 0.7497, 0.0899], ["Si", 0.1215, 0.3782, 0.0399], ["Si", 0.3759, 0.1318, 0.0442], ["Si", 0.1217, 0.8807, 0.0466], ["Si", 0.3616, 0.6262, 0.0454], ["Si", 0.6279, 0.3846, 0.0491], ["Si", 0.8705, 0.1294, 0.0433], ["Si", 0.6229, 0.8788, 0.0448], ["Si", 0.8762, 0.6289, 0.0424], ["Si", 0.9652, 0.2793, 0.9967], ["Si", 0.2624, 0.9889, 0.0019], ["Si", 0.9811, 0.7799, 0.9993], ["Si", 0.2738, 0.4792, 0.9945], ["Si", 0.4908, 0.2807, 0.004], ["Si", 0.7682, 0.9812, 0.9987], ["Si", 0.4628, 0.7795, 0.0063], ["Si", 0.7615, 0.4872, 0.9995], ["O", 0.4493, 0.8998, 0.8341], ["O", 0.5671, 0.2392, 0.9598], ["Ti", 0.7292, 0.2101, 0.8278], ["O", 0.0026, 0.9179, 0.7746], ["Ti", 0.4687, 0.5822, 0.5537], ["Ti", 0.2832, 0.4262, 0.8896], ["O", 0.7164, 0.0321, 0.9511], ["O", 0.1966, 0.0294, 0.955], ["O", 0.9528, 0.588, 0.5765], ["O", 0.9271, 0.1144, 0.6322], ["Zr", 0.7583, 0.6866, 0.7038], ["Zr", 0.7838, 0.8842, 0.8668], ["O", 0.4471, 0.2324, 0.5573], ["Ti", 0.6684, 0.3008, 0.739], ["Zr", 0.1399, 0.1534, 0.9112], ["O", 0.6464, 0.6673, 0.7656], ["Zr", 0.1178, 0.1453, 0.647], ["O", 0.8716, 0.877, 0.9849], ["O", 0.3743, 0.3293, 0.8376], ["Ti", 0.0843, 0.8121, 0.8971], ["O", 0.2781, 0.1797, 0.7654], ["O", 0.0486, 0.5225, 0.4976], ["Zr", 0.2733, 0.3098, 0.5677], ["O", 0.7011, 0.1601, 0.7666], ["O", 0.1016, 0.7058, 0.8493], ["O", 0.5415, 0.9063, 0.5949], ["O", 0.343, 0.913, 0.6625], ["O", 0.9028, 0.8287, 0.6908], ["O", 0.9696, 0.9232, 0.8863], ["Ti", 0.4357, 0.8511, 0.5536], ["Ti", 0.013, 0.7895, 0.7415], ["O", 0.4109, 0.7345, 0.7709], ["O", 0.8344, 0.8454, 0.6002], ["O", 0.1308, 0.0594, 0.7049], ["O", 0.674, 0.3717, 0.7969], ["O", 0.369, 0.8887, 0.9837], ["O", 0.7228, 0.8941, 0.805], ["Zr", 0.1356, 0.0675, 0.7711], ["Ti", 0.1048, 0.55, 0.8163], ["O", 0.8279, 0.3807, 0.7287], ["O", 0.8843, 0.6801, 0.7562], ["O", 0.1343, 0.4001, 0.7759], ["Ti", 0.5773, 0.1553, 0.5372], ["O", 0.2558, 0.2973, 0.5023], ["Zr", 0.2949, 0.7506, 0.8282], ["O", 0.8753, 0.2649, 0.8469], ["O", 0.1512, 0.7862, 0.6973], ["O", 0.4801, 0.0461, 0.9097], ["O", 0.0509, 0.7437, 0.952], ["O", 0.7895, 0.7366, 0.5092], ["O", 0.2818, 0.2545, 0.6427], ["O", 0.243, 0.5136, 0.9418], ["O", 0.4952, 0.3986, 0.6286], ["O", 0.522, 0.0067, 0.5097], ["O", 0.4741, 0.9448, 0.731], ["Zr", 0.6738, 0.4546, 0.6363], ["Zr", 0.4396, 0.868, 0.9059], ["Ti", 0.1231, 0.9704, 0.5619], ["O", 0.1166, 0.4051, 0.8629], ["O", 0.1334, 0.1225, 0.4658], ["O", 0.4696, 0.483, 0.7869], ["Zr", 0.4771, 0.5866, 0.7326], ["O", 0.632, 0.808, 0.8951], ["Ti", 0.8873, 0.9404, 0.6439], ["O", 0.8606, 0.3817, 0.9832], ["O", 0.7352, 0.0205, 0.6585], ["O", 0.6726, 0.2268, 0.4944], ["O", 0.6904, 0.1583, 0.5828], ["O", 0.7227, 0.0726, 0.8648], ["Ti", 0.9912, 0.3629, 0.7295], ["O", 0.6439, 0.6073, 0.4598], ["O", 0.9424, 0.4803, 0.8101], ["Zr", 0.2244, 0.7902, 0.6271], ["O", 0.2442, 0.9011, 0.7753], ["O", 0.3079, 0.4848, 0.7191], ["O", 0.8315, 0.3587, 0.619], ["O", 0.8679, 0.3732, 0.4714], ["Ti", 0.0255, 0.2986, 0.8245], ["O", 0.1078, 0.4025, 0.5874], ["Zr", 0.5569, 0.8626, 0.7838], ["O", 0.1634, 0.6084, 0.638], ["Zr", 0.7874, 0.5883, 0.8098], ["O", 0.2466, 0.8665, 0.8852], ["O", 0.6917, 0.5463, 0.9562], ["O", 0.3679, 0.8729, 0.4735], ["O", 0.2361, 0.6889, 0.5008], ["O", 0.6721, 0.279, 0.6734], ["O", 0.6087, 0.2673, 0.8685], ["Ti", 0.5302, 0.4077, 0.842], ["O", 0.0339, 0.5176, 0.6993], ["O", 0.493, 0.7274, 0.9563], ["O", 0.2696, 0.5524, 0.8327], ["O", 0.0023, 0.2189, 0.7667], ["O", 0.6319, 0.8013, 0.6876], ["O", 0.4841, 0.3083, 0.7263], ["Zr", 0.1417, 0.5938, 0.548], ["O", 0.3895, 0.3844, 0.9905], ["Ti", 0.6144, 0.1336, 0.9158], ["Zr", 0.5802, 0.6172, 0.9097], ["O", 0.0119, 0.2235, 0.9487], ["O", 0.1162, 0.7735, 0.5724], ["O", 0.0805, 0.9495, 0.6244], ["O", 0.0202, 0.966, 0.5121], ["O", 0.8386, 0.7088, 0.8527], ["O", 0.1365, 0.6545, 0.7647], ["O", 0.4202, 0.7001, 0.8739], ["O", 0.2671, 0.2747, 0.9155], ["O", 0.6469, 0.5444, 0.8529], ["Zr", 0.3235, 0.3513, 0.7723], ["O", 0.1548, 0.1376, 0.5771], ["O", 0.3108, 0.4982, 0.5622], ["O", 0.4888, 0.4808, 0.5048], ["O", 0.5087, 0.7207, 0.5239], ["O", 0.3539, 0.6936, 0.6927], ["O", 0.1087, 0.1528, 0.842], ["Zr", 0.9878, 0.4682, 0.6305], ["O", 0.3738, 0.72, 0.5904], ["O", 0.4985, 0.1253, 0.6529], ["O", 0.8122, 0.5953, 0.6456], ["O", 0.6263, 0.5336, 0.6958], ["O", 0.0316, 0.2992, 0.6744], ["O", 0.4605, 0.4704, 0.896], ["Ti", 0.4429, 0.2738, 0.6647], ["Zr", 0.7992, 0.6824, 0.5724], ["Ti", 0.1896, 0.6006, 0.7009], ["O", 0.6361, 0.573, 0.582], ["Ti", 0.3235, 0.8513, 0.7222], ["O", 0.2861, 0.9333, 0.5647], ["Zr", 0.5407, 0.9505, 0.6601], ["Ti", 0.7695, 0.1833, 0.6335]]}, "definitions": "The barrier for holes is the channel's valence edge less the insulator's, and that for electrons is the insulator's conduction edge less the channel's. By our own rule, the glass's valence edge passes over one filled level for every 20 anions, which in oxides usually puts it 0.2 to 0.7 eV under the highest, and with nitrogen can put it further. Its conduction edge passes over up to as many empty levels that are spread over fewer than ten atoms.", "run_times": ["r²SCAN and HSE06 on the channel's crystal in our DFT code (8 atoms): 26 s on 16 vCPUs (Intel Xeon).", "melt, quench and vibrations of the glass with PET-MAD, 6 runs (102 atoms): 2,194 to 2,391 s each on 4 vCPUs (AMD EPYC).", "r²SCAN relaxation of the glass in our DFT code, 6 runs (102 atoms): 197 to 499 s each on 16 vCPUs (AMD EPYC, Intel Xeon).", "levels of the glass in our DFT code, once with HSE06 and twice with dielectric-dependent PBE0, 6 runs (102 atoms): 235 to 351 s each on 16 vCPUs (AMD EPYC, Intel Xeon).", "melt and quench of the insulator on the channel with PET-MAD, 10 runs (218 atoms): 536 to 1,252 s each on 16 vCPUs (AMD EPYC, Intel Xeon).", "r²SCAN relaxation of the stack in our DFT code, 10 runs (218 atoms): 169 to 551 s each on 16 vCPUs (AMD EPYC, Intel Xeon)."]}